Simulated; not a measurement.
{"material": "TiAl(101) on TiAl-ended Ti₃AlC(111) (antiperovskite structure)", "family": "metal films on conducting carbides and nitrides", "design": {"metal": "TiAl(101)", "substrate": "Ti3AlC(111):TiAl"}, "interface": "TiAl(101) on TiAl-ended Ti₃AlC(111) (antiperovskite structure)", "metal_structure": "L1₀", "model": "A clean film on a clean face, at 0 K. It is strained to a common cell with at least six of its atoms to a layer, and never to a smaller one or a multiple of that, even where the two lattices match, so it usually meets the face at many different sites. The work of adhesion is the work to part them, or twice the metal's surface energy if that is less. The contact angle follows from it by the Young–Dupré equation.", "method": "r²SCAN+rVV10 with PAW at 450 eV, in the DFT code. The learned potential PET-MAD searched for the face's reconstruction and the film's placing, and DFT relaxed the lowest that it found, with the ceramic's lower half held and the film's outer layers rigid. There is no dipole correction. Each material's crystal and surface energy, and an insulator's band edges, were calculated once beforehand, and aren't among this design's timed runs.", "check_against_measurements": {"summary": "The work of adhesion was compared with published wetting, mostly read at second hand (Samsonov 1980, Xiao 1996, Nicholas 1998, Frage 2002, and others). Nearly all is of liquid drops, whose works were divided by 0.78, the median ratio of the liquids' measured tensions to the calculated surface energies. Only six pairs on these crystals were scored, too few for a verdict. Changes between Ag, Cu, Co and Ni on TiN were 0.89 J/m² off, against 1.68 for predicting none. The one change of substrate was 2.7 J/m² off, against a single doubtful angle for Co on ZrN, so the least change is supported only for a change of metal. On TiN and TiC, Ag, Cu, Co and Sn came out 0.5 to 1.2 J/m² too high. Pairs that reacted in the laboratory or were disputed were left out, though some are allowed here, such as Co on TiC. The angle was not scored, and the height is unchecked. Those six are all on the rock salt structure. Two that were found later, Cu on Mo₂C and Ag on Ti₂SnC, were missed by 0.1 and 0.2 J/m². The second was calculated to wet fully, so its value is just twice silver's surface energy. The other structures are unchecked, as are films of Sb, Bi and compounds.", "properties": {"work of adhesion": {"bar": "missed, with an error in a change of 1.30 J/m² where at most 0.45 was allowed, on 4 independent changes where 8 were needed", "least_change_taken_as_resolved": "1.5 J/m²"}}}, "warnings": ["This face's ending names its highest atoms, or an ionic crystal's highest cation, which needn't make up its whole outer plane.", "The film is perfectly ordered, and none of its elements is let gather at a face. Its contact angle is only formal."], "work_of_adhesion_J_per_m2": 4.09, "work_to_part_J_per_m2": 4.16, "work_to_part_before_sides_relax_J_per_m2": 4.3, "work_to_part_by_PET_MAD_J_per_m2": 3.54, "given_back_as_sides_relax_J_per_m2": {"film": 0.07, "ceramic": 0.07}, "contact_angle_degrees": 0, "metal_surface_energy_J_per_m2": 2.05, "ceramic_surface_energy_mean_of_both_faces_J_per_m2": 2.89, "first_layer_above_highest_ceramic_atom_angstrom": 2.28, "first_layer_to_nearest_ceramic_atom": {"Al–Ti": {"least_angstrom": 2.75, "mean_angstrom": 2.78, "film_atoms": 11, "film_atoms_near_the_least": 11, "near_means_within_angstrom": 0.35}, "Al–Al": {"least_angstrom": 2.78, "mean_angstrom": 3.21, "film_atoms": 11, "film_atoms_near_the_least": 6, "near_means_within_angstrom": 0.35}, "Al–C": {"least_angstrom": 3.47, "mean_angstrom": 3.88, "film_atoms": 11, "film_atoms_near_the_least": 5, "near_means_within_angstrom": 0.35}, "Ti–Ti": {"least_angstrom": 2.75, "mean_angstrom": 2.79, "film_atoms": 11, "film_atoms_near_the_least": 11, "near_means_within_angstrom": 0.35}, "Ti–Al": {"least_angstrom": 2.77, "mean_angstrom": 3.09, "film_atoms": 11, "film_atoms_near_the_least": 7, "near_means_within_angstrom": 0.35}, "Ti–C": {"least_angstrom": 3.98, "mean_angstrom": 4.44, "film_atoms": 11, "film_atoms_near_the_least": 3, "near_means_within_angstrom": 0.35}}, "in_the_top_angstrom_of_a_cell_of_the_bare_face": "1 Al and 3 Ti", "area_angstrom2": 149.9, "film_principal_strains": [0.0417, -0.0549], "angle_as_laid_between_film_shortest_in_plane_bond_and_face_shortest_repeat_degrees": 0.0, "k_mesh": [4, 1, 1], "crystals": ["Ti₃AlC is indexed in Pm-3m, with a = 4.160 Å, as DFT relaxed it. It started from the Materials Project's entry mp-3271, which PET-MAD relaxed first.", "TiAl is indexed in P4/mmm, with a = 2.806 Å, c = 4.057 Å, as DFT relaxed it. It started from the Materials Project's entry mp-1953, which PET-MAD relaxed first."], "structure_relaxed_by_PET_MAD": {"cell_angstrom": [[5.884, 0.0, 0.0], [-2.942, 25.477, 0.0], [0.0, 0.0, 28.549]], "elements": ["Ti", "Ti", "Ti", "Ti", "Ti", "Ti", "Ti", "Ti", "Ti", "Ti", "Ti", "Ti", "Ti", "Ti", "Ti", "Al", "Al", "Al", "Al", "Al", "C", "C", "C", "C", "C", "Ti", "Ti", "Ti", "Ti", "Ti", "Ti", "Ti", "Ti", "Ti", "Ti", "Ti", "Ti", "Ti", "Ti", "Ti", "Al", "Al", "Al", "Al", "Al", "C", "C", "C", "C", "C", "Ti", "Ti", "Ti", "Ti", "Ti", "Ti", "Ti", "Ti", "Ti", "Ti", "Ti", "Ti", "Ti", "Ti", "Ti", "Al", "Al", "Al", "Al", "Al", "C", "C", "C", "C", "C", "Ti", "Ti", "Ti", "Ti", "Ti", "Ti", "Ti", "Ti", "Ti", "Ti", "Ti", "Ti", "Ti", "Ti", "Ti", "Al", "Al", "Al", "Al", "Al", "C", "C", "C", "C", "C", "Ti", "Ti", "Ti", "Ti", "Ti", "Ti", "Ti", "Ti", "Ti", "Ti", "Ti", "Al", "Al", "Al", "Al", "Al", "Al", "Al", "Al", "Al", "Al", "Al", "Ti", "Ti", "Ti", "Ti", "Ti", "Ti", "Ti", "Ti", "Ti", "Ti", "Ti", "Al", "Al", "Al", "Al", "Al", "Al", "Al", "Al", "Al", "Al", "Al", "Ti", "Ti", "Ti", "Ti", "Ti", "Ti", "Ti", "Ti", "Ti", "Ti", "Ti", "Al", "Al", "Al", "Al", "Al", "Al", "Al", "Al", "Al", "Al", "Al", "Ti", "Ti", "Ti", "Ti", "Ti", "Ti", "Ti", "Ti", "Ti", "Ti", "Ti", "Al", "Al", "Al", "Al", "Al", "Al", "Al", "Al", "Al", "Al", "Al"], "positions_angstrom": [[-1.535, 21.236, 13.746], [4.406, 0.773, 13.728], [1.554, 5.917, 13.727], [4.52, 11.083, 13.658], [1.414, 16.226, 13.739], [2.93, 23.754, 13.748], [3.034, 3.385, 13.707], [0.117, 8.515, 13.677], [2.878, 13.657, 13.7], [-0.096, 18.732, 13.727], [1.365, 21.208, 13.613], [1.441, 0.779, 13.67], [4.461, 5.936, 13.771], [1.535, 10.992, 13.778], [-1.618, 16.2, 13.626], [-0.05, 23.721, 13.732], [0.01, 3.312, 13.752], [3.029, 8.475, 13.683], [-0.094, 13.663, 13.726], [2.832, 18.723, 13.722], [2.912, 22.082, 12.519], [2.955, 1.676, 12.55], [0.052, 6.77, 12.556], [2.943, 11.907, 12.563], [-0.052, 17.024, 12.524], [1.457, 22.941, 11.33], [1.49, 2.545, 11.348], [4.45, 7.632, 11.338], [1.426, 12.723, 11.367], [-1.508, 17.849, 11.321], [2.936, -0.012, 11.335], [0.022, 5.063, 11.365], [2.962, 10.189, 11.355], [-0.033, 15.294, 11.355], [2.916, 20.385, 11.326], [-1.485, 22.919, 11.325], [4.433, 2.51, 11.332], [1.505, 7.615, 11.321], [4.365, 12.764, 11.305], [1.434, 17.843, 11.319], [-0.001, -0.014, 11.349], [2.983, 5.084, 11.359], [0.024, 10.198, 11.338], [2.89, 15.301, 11.333], [-0.04, 20.386, 11.327], [-0.009, 23.777, 10.126], [0.01, 3.39, 10.135], [2.961, 8.494, 10.135], [-0.008, 13.595, 10.136], [2.92, 18.688, 10.123], [-1.471, 24.628, 8.925], [4.413, 4.246, 8.925], [1.471, 9.342, 8.925], [-1.471, 14.437, 8.925], [1.471, 19.532, 8.925], [-0.0, 22.08, 8.925], [-0.0, 1.698, 8.925], [2.942, 6.794, 8.925], [-0.0, 11.889, 8.925], [2.942, 16.985, 8.925], [1.471, 24.628, 8.925], [1.471, 4.246, 8.925], [4.413, 9.342, 8.925], [1.471, 14.437, 8.925], [-1.471, 19.532, 8.925], [2.942, 22.08, 8.925], [2.942, 1.698, 8.925], [0.0, 6.794, 8.925], [2.942, 11.889, 8.925], [0.0, 16.985, 8.925], [5.884, 0.0, 7.68], [2.942, 5.096, 7.68], [-0.0, 10.191, 7.68], [2.942, 15.286, 7.68], [-0.0, 20.382, 7.68], [-1.479, 21.235, 6.455], [4.404, 0.854, 6.455], [1.462, 5.949, 6.455], [4.404, 11.044, 6.455], [1.462, 16.14, 6.455], [2.941, 23.772, 6.454], [2.941, 3.39, 6.454], [-0.001, 8.485, 6.454], [2.941, 13.581, 6.454], [-0.001, 18.676, 6.454], [1.477, 21.236, 6.453], [1.477, 0.854, 6.453], [4.419, 5.95, 6.453], [1.477, 11.045, 6.453], [-1.465, 16.14, 6.453], [-0.0, 23.779, 6.577], [-0.0, 3.397, 6.577], [2.941, 8.492, 6.577], [-0.0, 13.588, 6.577], [2.941, 18.683, 6.577], [2.941, 22.082, 5.5], [2.941, 1.7, 5.5], [-0.001, 6.795, 5.5], [2.941, 11.891, 5.5], [-0.001, 16.986, 5.5], [5.09, 12.448, 16.115], [6.25, 10.157, 16.155], [3.888, 14.813, 16.068], [2.639, 17.16, 16.069], [1.269, 19.546, 16.043], [4.367, 24.256, 16.085], [5.777, 21.885, 16.054], [2.945, 26.53, 16.104], [1.522, 28.835, 16.154], [0.129, 31.052, 16.183], [4.634, 33.343, 16.051], [3.358, 10.147, 16.009], [1.723, 33.324, 16.024], [2.148, 12.47, 16.115], [6.821, 14.798, 16.065], [5.533, 17.146, 16.05], [2.793, 21.885, 16.042], [4.185, 19.521, 16.049], [1.402, 24.228, 16.054], [5.884, 26.536, 16.076], [4.488, 28.792, 16.045], [3.102, 31.051, 16.102], [1.931, 10.888, 18.43], [0.323, 34.054, 18.376], [6.507, 13.216, 18.419], [5.216, 15.538, 18.416], [3.92, 17.866, 18.406], [1.243, 22.508, 18.405], [2.591, 20.185, 18.399], [5.775, 24.821, 18.412], [4.409, 27.132, 18.423], [3.05, 29.438, 18.416], [1.676, 31.748, 18.439], [4.872, 10.887, 18.439], [3.262, 34.042, 18.43], [3.575, 13.204, 18.404], [2.292, 15.529, 18.398], [6.866, 17.857, 18.378], [4.187, 22.507, 18.386], [5.541, 20.187, 18.392], [2.829, 24.828, 18.412], [1.462, 27.136, 18.422], [0.092, 29.442, 18.453], [4.607, 31.755, 18.439], [3.447, 11.596, 20.741], [1.842, 34.757, 20.741], [2.109, 13.912, 20.741], [6.656, 16.229, 20.741], [5.319, 18.545, 20.741], [2.644, 23.177, 20.741], [3.982, 20.861, 20.741], [1.307, 25.493, 20.741], [-0.03, 27.809, 20.741], [4.516, 30.125, 20.741], [3.179, 32.441, 20.741], [6.388, 11.596, 20.741], [4.784, 34.757, 20.741], [5.051, 13.912, 20.741], [3.714, 16.228, 20.741], [2.377, 18.545, 20.741], [5.586, 23.177, 20.741], [1.04, 20.861, 20.741], [4.249, 25.493, 20.741], [2.912, 27.809, 20.741], [1.574, 30.125, 20.741], [0.237, 32.441, 20.741], [4.918, 12.346, 23.049], [6.255, 10.03, 23.049], [3.581, 14.662, 23.049], [2.244, 16.978, 23.049], [0.906, 19.294, 23.049], [4.116, 23.926, 23.049], [5.453, 21.61, 23.049], [2.778, 26.242, 23.049], [1.441, 28.558, 23.049], [0.104, 30.875, 23.049], [4.65, 33.191, 23.049], [3.313, 10.03, 23.049], [1.709, 33.191, 23.049], [1.976, 12.346, 23.049], [6.522, 14.662, 23.049], [5.185, 16.978, 23.049], [2.511, 21.61, 23.049], [3.848, 19.294, 23.049], [1.174, 23.926, 23.049], [5.72, 26.242, 23.049], [4.383, 28.558, 23.049], [3.046, 30.875, 23.049]]}, "structure_relaxed_by_DFT": {"cell_angstrom": [[5.884, 0.0, 0.0], [-2.942, 25.477, 0.0], [0.0, 0.0, 28.549]], "elements": ["Ti", "Ti", "Ti", "Ti", "Ti", "Ti", "Ti", "Ti", "Ti", "Ti", "Ti", "Ti", "Ti", "Ti", "Ti", "Al", "Al", "Al", "Al", "Al", "C", "C", "C", "C", "C", "Ti", "Ti", "Ti", "Ti", "Ti", "Ti", "Ti", "Ti", "Ti", "Ti", "Ti", "Ti", "Ti", "Ti", "Ti", "Al", "Al", "Al", "Al", "Al", "C", "C", "C", "C", "C", "Ti", "Ti", "Ti", "Ti", "Ti", "Ti", "Ti", "Ti", "Ti", "Ti", "Ti", "Ti", "Ti", "Ti", "Ti", "Al", "Al", "Al", "Al", "Al", "C", "C", "C", "C", "C", "Ti", "Ti", "Ti", "Ti", "Ti", "Ti", "Ti", "Ti", "Ti", "Ti", "Ti", "Ti", "Ti", "Ti", "Ti", "Al", "Al", "Al", "Al", "Al", "C", "C", "C", "C", "C", "Ti", "Ti", "Ti", "Ti", "Ti", "Ti", "Ti", "Ti", "Ti", "Ti", "Ti", "Al", "Al", "Al", "Al", "Al", "Al", "Al", "Al", "Al", "Al", "Al", "Ti", "Ti", "Ti", "Ti", "Ti", "Ti", "Ti", "Ti", "Ti", "Ti", "Ti", "Al", "Al", "Al", "Al", "Al", "Al", "Al", "Al", "Al", "Al", "Al", "Ti", "Ti", "Ti", "Ti", "Ti", "Ti", "Ti", "Ti", "Ti", "Ti", "Ti", "Al", "Al", "Al", "Al", "Al", "Al", "Al", "Al", "Al", "Al", "Al", "Ti", "Ti", "Ti", "Ti", "Ti", "Ti", "Ti", "Ti", "Ti", "Ti", "Ti", "Al", "Al", "Al", "Al", "Al", "Al", "Al", "Al", "Al", "Al", "Al"], "positions_angstrom": [[-1.484, 21.223, 13.735], [4.436, 0.752, 13.722], [1.566, 5.904, 13.731], [4.52, 11.09, 13.659], [1.452, 16.215, 13.727], [2.935, 23.798, 13.729], [3.032, 3.387, 13.711], [0.13, 8.525, 13.672], [2.854, 13.71, 13.69], [-0.083, 18.781, 13.72], [1.33, 21.198, 13.597], [1.407, 0.736, 13.624], [4.446, 5.907, 13.754], [1.507, 10.966, 13.762], [-1.665, 16.201, 13.604], [-0.048, 23.722, 13.694], [0.01, 3.285, 13.72], [3.01, 8.452, 13.661], [-0.136, 13.68, 13.684], [2.828, 18.739, 13.686], [2.918, 22.084, 12.539], [2.955, 1.668, 12.555], [0.052, 6.765, 12.553], [2.934, 11.917, 12.569], [-0.049, 17.031, 12.546], [1.469, 22.94, 11.324], [1.501, 2.547, 11.336], [4.448, 7.628, 11.331], [1.421, 12.72, 11.363], [-1.496, 17.854, 11.317], [2.932, -0.001, 11.312], [0.013, 5.07, 11.349], [2.955, 10.195, 11.353], [-0.034, 15.314, 11.34], [2.918, 20.404, 11.31], [-1.484, 22.926, 11.33], [4.428, 2.506, 11.326], [1.49, 7.614, 11.304], [4.348, 12.767, 11.286], [1.437, 17.854, 11.328], [-0.008, -0.019, 11.304], [2.973, 5.079, 11.333], [0.014, 10.194, 11.32], [2.893, 15.304, 11.297], [-0.038, 20.385, 11.294], [-0.01, 23.772, 10.122], [0.007, 3.386, 10.132], [2.96, 8.497, 10.136], [-0.007, 13.598, 10.135], [2.92, 18.689, 10.122], [-1.471, 24.628, 8.925], [4.413, 4.246, 8.925], [1.471, 9.342, 8.925], [-1.471, 14.437, 8.925], [1.471, 19.532, 8.925], [0.0, 22.08, 8.925], [0.0, 1.698, 8.925], [2.942, 6.794, 8.925], [0.0, 11.889, 8.925], [2.942, 16.985, 8.925], [1.471, 24.628, 8.925], [1.471, 4.246, 8.925], [4.413, 9.342, 8.925], [1.471, 14.437, 8.925], [-1.471, 19.532, 8.925], [2.942, 22.08, 8.925], [2.942, 1.698, 8.925], [0.0, 6.794, 8.925], [2.942, 11.889, 8.925], [0.0, 16.985, 8.925], [5.884, 0.0, 7.68], [2.942, 5.096, 7.68], [-0.0, 10.191, 7.68], [2.942, 15.286, 7.68], [-0.0, 20.382, 7.68], [-1.479, 21.235, 6.455], [4.404, 0.854, 6.455], [1.462, 5.949, 6.455], [4.404, 11.044, 6.455], [1.462, 16.14, 6.455], [2.941, 23.772, 6.454], [2.941, 3.39, 6.454], [-0.001, 8.485, 6.454], [2.941, 13.581, 6.454], [-0.001, 18.676, 6.454], [1.477, 21.236, 6.453], [1.477, 0.854, 6.453], [4.419, 5.95, 6.453], [1.477, 11.045, 6.453], [-1.465, 16.14, 6.453], [-0.0, 23.779, 6.577], [-0.0, 3.397, 6.577], [2.941, 8.492, 6.577], [-0.0, 13.588, 6.577], [2.941, 18.683, 6.577], [2.941, 22.082, 5.5], [2.941, 1.7, 5.5], [-0.001, 6.795, 5.5], [2.941, 11.891, 5.5], [-0.001, 16.986, 5.5], [5.128, 12.442, 16.086], [6.244, 10.163, 16.135], [3.924, 14.812, 16.017], [2.653, 17.169, 16.029], [1.275, 19.568, 16.003], [4.368, 24.296, 16.038], [5.779, 21.91, 16.016], [2.944, 26.581, 16.052], [1.516, 28.882, 16.119], [0.114, 31.099, 16.152], [4.604, 33.372, 16.016], [3.363, 10.153, 15.978], [1.708, 33.342, 15.982], [2.174, 12.47, 16.067], [6.846, 14.798, 16.028], [5.543, 17.147, 16.006], [2.793, 21.906, 15.997], [4.19, 19.534, 16.009], [1.406, 24.258, 16.012], [5.88, 26.575, 16.02], [4.493, 28.837, 16.036], [3.097, 31.083, 16.074], [1.96, 10.896, 18.402], [0.336, 34.058, 18.329], [6.523, 13.212, 18.384], [5.237, 15.536, 18.374], [3.943, 17.871, 18.366], [1.254, 22.518, 18.367], [2.607, 20.194, 18.355], [5.781, 24.828, 18.366], [4.423, 27.135, 18.383], [3.064, 29.442, 18.378], [1.701, 31.757, 18.406], [4.887, 10.891, 18.403], [3.275, 34.052, 18.398], [3.596, 13.206, 18.364], [2.312, 15.531, 18.354], [6.884, 17.861, 18.343], [4.194, 22.52, 18.345], [5.553, 20.196, 18.35], [2.835, 24.839, 18.361], [1.47, 27.148, 18.375], [0.105, 29.456, 18.409], [4.619, 31.764, 18.403], [3.47, 11.586, 20.692], [1.866, 34.747, 20.692], [2.133, 13.903, 20.692], [6.68, 16.219, 20.692], [5.342, 18.535, 20.692], [2.668, 23.167, 20.692], [4.005, 20.851, 20.692], [1.331, 25.483, 20.692], [-0.006, 27.799, 20.692], [4.54, 30.115, 20.692], [3.203, 32.431, 20.692], [6.412, 11.586, 20.692], [4.807, 34.747, 20.692], [5.075, 13.902, 20.692], [3.738, 16.219, 20.692], [2.4, 18.535, 20.692], [5.61, 23.167, 20.692], [1.063, 20.851, 20.692], [4.273, 25.483, 20.692], [2.935, 27.799, 20.692], [1.598, 30.115, 20.692], [0.261, 32.431, 20.692], [4.942, 12.336, 23.0], [6.279, 10.02, 23.0], [3.604, 14.652, 23.0], [2.267, 16.968, 23.0], [0.93, 19.284, 23.0], [4.139, 23.916, 23.0], [5.476, 21.6, 23.0], [2.802, 26.232, 23.0], [1.465, 28.549, 23.0], [0.128, 30.865, 23.0], [4.674, 33.181, 23.0], [3.337, 10.02, 23.0], [1.732, 33.181, 23.0], [2.0, 12.336, 23.0], [6.546, 14.652, 23.0], [5.209, 16.968, 23.0], [2.535, 21.6, 23.0], [3.872, 19.284, 23.0], [1.197, 23.916, 23.0], [5.744, 26.232, 23.0], [4.407, 28.549, 23.0], [3.07, 30.865, 23.0]]}, "work_of_adhesion_is_capped": "The calculated work to part is larger than the metal's own work of cohesion, so the work of adhesion is the latter. The work to part is the interface's, and a margin of under about 0.1 J/m² doesn't settle which would break first.", "run_times": ["search of a film's placings with PET-MAD (188 atoms): 175 s on 16 vCPUs (AMD EPYC).", "r²SCAN+rVV10 relaxation of a slab, 5 runs (88 to 188 atoms): 64 to 314 s each on 16 vCPUs (AMD EPYC, Intel Xeon)."]}